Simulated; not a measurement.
{"subject": "A step of wet etching: the Si–Si bond of Si(OH)F–Si on an edge of a ten-atom cage cut from silicon and capped with H, as on a (100) face, attacked in water by water, with 3 further water molecules", "context": "The cluster is a free molecule that stands for one site of silicon, with no lattice to hold it. The etchant is met in rinses and every aqueous bath. Clusters and etchants are crossed systematically, so this needn't be a workable etch, and one step's rate isn't a film's etch rate.", "cluster_smiles": "O[Si:1]1(F)[SiH]2[SiH2][SiH]3[SiH2][SiH]([SiH2]2)[SiH2][SiH:2]1[SiH2]3", "etchant_smiles": "[OH2:3]", "numbered_atoms": "1 is the centre, 2 leaves it, and 3 or an atom like it attacks. Protons on N, O, S and halogens are free to move, so the names are of the starting forms.", "total_charge": 0, "method": {"search": "A learned potential (OrbMol-v2), with a correction for the solvent that we fitted to DFT, searched at random for the complexes, intermediates and saddles, with protons passing directly or by way of the other molecules. It kept only paths on which the named etchant breaks the named bond, though a water may bind the centre too, and which leave the cluster's other bonds whole. So an attack by another of the molecules, on another bond or on a capping group may be faster. Most of that search ran on a quicker network that we taught to copy the potential, which then refined the lowest. All structures are closed shells, so no path by way of radicals, or of the solid's own electrons and holes, was searched.", "structures_and_vibrations": "B3LYP-D4 in PySCF, in a C-PCM continuum of water with SMD's radii (but at least 2 Å for metals), then converged the lowest candidates, followed each saddle downhill to both its ends by relaxations in short steps, and gave the vibrations, by differences of its forces. Its basis is def2-SVP on H to F, and def2-TZVP on heavier atoms without the main groups' f functions, with diffuse functions on N, chalcogens and halogens. Every structure, vibration and energy here is from DFT or beyond. ", "energies": "Final energies are single points by PySCF, in the def2-TZVPD basis with density fitting, in SMD's continuum of water at 25 °C, with SMD18's radii for Br and I and at least 2 Å for each metal. Elements past Kr have def2's scalar-relativistic core potentials, and there is no other relativity, no spin–orbit coupling and no counterpoise correction. The second continuum is C-PCM, with 1.2 times the van der Waals radii (1.32 Å for H, and at least 2.4 Å for metals) and no surface tensions. The values in a vacuum are on the same structures. There most ions with two or more negative charges don't bind their last electrons, which only the basis holds in. CCSD(T) is a composite estimate of its basis limit in a vacuum, with ωB97M-V's solvation energy added: Hartree–Fock in quadruple zeta, MP2's correlation extrapolated from triple and quadruple zeta (both by PySCF), and Psi4's DLPNO-CCSD(T) less its local MP2 in triple zeta, with its normal cut-offs, but for a tight one on pairs and looser ones on triples. The bases are jun-cc-pV(n+d)Z for H, B to F and Al to Cl, cc-pwCVnZ for the d block, and aug-cc-pwCVnZ less its highest diffuse shell for the heavier p block, with core potentials from Cu on. The d block's outer cores and the heavier p block's d shells are correlated, and other cores are frozen. On 14 small reactions of ours, the local approximation was 0.014 eV (0.6% of their mean size) from canonical CCSD(T) on average, and at most 0.04 eV (3%), and bound every complex a little too weakly.", "charges_and_bond_orders": "Charges, Wiberg's bond orders (both in intrinsic atomic orbitals) and frontier levels are ωB97M-V's in SMD. Atoms are numbered by their lines in that point's own structure, and angles are in degrees.", "free_energies": "A free energy adds to each method's energy the zero-point and thermal terms of a rigid rotor and harmonic oscillator, with Grimme's free-rotor entropy for soft modes, at 1 mol/L. Each state is the lowest arrangement that was found for it, with no symmetry number or entropy of conformers, so values are for one bond. Changes of conformer and of hydrogen bonds, the moves of protons away from an intermediate's centre or within the reactants' and products' complexes, and a metal's uptake of water are all taken to be fast.", "barriers_and_rates": "The barrier is the largest rise in free energy along the path, from the separate reactants, their complex, or any intermediate that is reached before that rise's top. B3LYP-D4, with estimated thermal terms, judges which minima off the path are so reached. But where such a minimum seemed deep enough to raise the barrier, and its way in lay within about 30 kJ/mol of that top, ωB97M-V at 25 °C settles it for all methods. Every method's barrier is along the path that is lowest by ωB97M-V, which needn't be its own lowest. Rates are Eyring's, with no tunnelling or recrossing. The continuum is that of pure water at 25 °C at every temperature, which is a rough stand-in for a hot or concentrated bath, and its own entropy is counted in the energy. Bringing molecules together costs a gas's entropy here, so a barrier from the separate reactants probably grows too fast with temperature, by roughly 15 kJ/mol in 100 K, and these rates give no reliable activation energy."}, "known_errors": "These calculations missed their check against measurements, in every method. On 31 measured rates of molecules in water, ωB97M-V's barriers are 13 kJ/mol (17%) off on average, which is over a hundredfold in rate. It orders 49 of 53 clearly different pairs of molecules' rates rightly, but its differences are about as far off as the measured ones are large. Against 19 etch rates of Si, Ge and their compounds, each taken as one site's barrier, it's 27 kJ/mol (30%) off, and orders only 16 of 21 clear pairs rightly, so it doesn't predict selectivities. Its 22 activation energies are 30 kJ/mol (51%) too low on average. No molecule tested an oxidation, fluoride's attack on Si, or any bond of Si or Ge but Si–O, and nothing tested HfO₂, ZrO₂, a low-k film or any III–V compound but AlN. For Si–Si and Si–H bonds, ωB97M-V's barriers are 4 kJ/mol (5%) off on average against five etch rates of silicon, in baths with no oxidant. In our own tests, three new searches in place of the one, with an earlier and less thorough way of following them up, moved 102 barriers by 4 kJ/mol (6%) on average, 13 of them by over 10, and by at most 26. Converging and vibrating the structures again in a triple-zeta basis on every atom moved 21 smaller cases' barriers by 1.2 kJ/mol (1.4%) on average, and by at most 4. The forces leave out the grid's response. Adding it, on a finer grid, moved 34 structures' free energies by 0.3 kJ/mol on average (0.4% of a typical barrier), and by at most 3.", "separate_reactants": {"about": "The zero of every level is the cluster alone at 1 mol/L, and the etchant together with its waters at 13.8 mol/L, which is pure water's 55.3 shared among such clusters, each in the continuum.", "cluster": {"centre": "Si2", "centre's_charge": 1.17, "centre's_neighbours": [{"atoms": "Si2–Si11", "group": "SiH(Si)(Si), which leaves", "length_ang": 2.345, "bond_order": 0.93, "charge": -0.03}, {"atoms": "Si2–O1", "group": "OH", "length_ang": 1.651, "bond_order": 0.8, "charge": -0.89, "hydrogen_bonds_accepted": 0, "angle_from_the_leaving_atom": 107}, {"atoms": "Si2–F3", "group": "F", "length_ang": 1.641, "bond_order": 0.6, "charge": -0.59, "hydrogen_bonds_accepted": 0, "angle_from_the_leaving_atom": 108}, {"atoms": "Si2–Si4", "group": "SiH(Si)(Si)", "length_ang": 2.351, "bond_order": 0.92, "charge": -0.05, "angle_from_the_leaving_atom": 113}], "highest_filled_eV": -9.118, "lowest_empty_eV": 0.292}, "etchant_with_its_waters": {"molecules": "4 H₂O", "highest_filled_eV": -11.552}}, "mechanism": "direct: no adduct of the new group was found to lie on the path", "lowest_path_found": [{"point": "the reactants' complex", "molecules": "Si₁₀H₁₅OF + 4 H₂O", "free_energy_at_25_C_kJ_per_mol": {"ωB97M-V": 8.0, "PBE0-D3(BJ)": 1.7, "r²SCAN-D4": 3.3, "LC-ωPBE-D3(BJ)": 5.9, "ωB97M-V in C-PCM": 12.2}, "energy_without_thermal_terms_by_ωB97M-V_kJ_per_mol": -39.5, "centre": "Si2", "centre's_charge": 1.16, "centre's_neighbours": [{"atoms": "Si2–Si11", "group": "SiH(Si)(Si), which leaves", "length_ang": 2.353, "bond_order": 0.92, "charge": -0.05}, {"atoms": "Si2–O1", "group": "OH", "length_ang": 1.639, "bond_order": 0.81, "charge": -0.89, "hydrogen_bonds_accepted": 1, "angle_from_the_leaving_atom": 113}, {"atoms": "Si2–F3", "group": "F", "length_ang": 1.644, "bond_order": 0.59, "charge": -0.59, "hydrogen_bonds_accepted": 0, "angle_from_the_leaving_atom": 107}, {"atoms": "Si2–Si4", "group": "SiH(Si)(Si)", "length_ang": 2.349, "bond_order": 0.93, "charge": -0.03, "angle_from_the_leaving_atom": 113}]}, {"point": "saddle 1", "what": "Between the two ends of its descents, Si2–O16 forms, Si2–Si11 breaks, H35 moves from O14 to O15 and H39 moves from O16 to O14.", "unstable_mode_per_cm": "48i", "that_mode_mostly_changes": ["Si2–Si11"], "free_energy_at_25_C_kJ_per_mol": {"ωB97M-V": 73.6, "PBE0-D3(BJ)": 72.9, "r²SCAN-D4": 68.3, "LC-ωPBE-D3(BJ)": 89.3, "ωB97M-V in C-PCM": 86.9}, "energy_without_thermal_terms_by_ωB97M-V_kJ_per_mol": 26.1, "centre": "Si2", "centre's_charge": 1.48, "centre's_neighbours": [{"atoms": "Si2–Si11", "group": "SiH(Si)(Si), which leaves", "length_ang": 3.085, "bond_order": 0.28, "charge": -0.36}, {"atoms": "Si2–O1", "group": "OH", "length_ang": 1.654, "bond_order": 0.76, "charge": -0.89, "hydrogen_bonds_accepted": 0, "angle_from_the_leaving_atom": 83}, {"atoms": "Si2–F3", "group": "F", "length_ang": 1.65, "bond_order": 0.56, "charge": -0.57, "hydrogen_bonds_accepted": 1, "angle_from_the_leaving_atom": 77}, {"atoms": "Si2–Si4", "group": "SiH(Si)(Si)", "length_ang": 2.33, "bond_order": 0.91, "charge": -0.04, "angle_from_the_leaving_atom": 85}, {"atoms": "Si2–O16", "group": "OH", "length_ang": 1.705, "bond_order": 0.64, "charge": -0.85, "hydrogen_bonds_accepted": 1, "angle_from_the_leaving_atom": 175}], "other_changing_bonds": [{"atoms": "O14–H35", "length_ang": 1.087, "bond_order": 0.55}, {"atoms": "O14–H39", "length_ang": 1.032, "bond_order": 0.64}, {"atoms": "O15–H35", "length_ang": 1.378, "bond_order": 0.28}, {"atoms": "O16–H39", "length_ang": 1.512, "bond_order": 0.19}]}, {"point": "intermediate 1", "what": "an intermediate with the bond broken and a new group on the centre", "molecules": "Si₁₀H₁₆O₂F⁻ + H₃O⁺ + 2 H₂O", "free_energy_at_25_C_kJ_per_mol": {"ωB97M-V": 50.9, "PBE0-D3(BJ)": 49.0, "r²SCAN-D4": 41.4, "LC-ωPBE-D3(BJ)": 71.1, "ωB97M-V in C-PCM": 62.5}, "energy_without_thermal_terms_by_ωB97M-V_kJ_per_mol": 3.8, "centre": "Si2", "centre's_charge": 1.62, "centre's_neighbours": [{"atoms": "Si2–Si11", "group": "SiH(Si)(Si), which leaves", "length_ang": 4.167, "bond_order": 0, "charge": -0.37}, {"atoms": "Si2–O1", "group": "OH", "length_ang": 1.651, "bond_order": 0.74, "charge": -0.87, "hydrogen_bonds_accepted": 1, "angle_from_the_leaving_atom": 144}, {"atoms": "Si2–F3", "group": "F", "length_ang": 1.627, "bond_order": 0.61, "charge": -0.59, "hydrogen_bonds_accepted": 0, "angle_from_the_leaving_atom": 99}, {"atoms": "Si2–Si4", "group": "SiH(Si)(Si)", "length_ang": 2.332, "bond_order": 0.9, "charge": -0.09, "angle_from_the_leaving_atom": 81}, {"atoms": "Si2–O15", "group": "OH", "length_ang": 1.635, "bond_order": 0.76, "charge": -0.88, "hydrogen_bonds_accepted": 1, "angle_from_the_leaving_atom": 43}], "imaginary_modes_counted_as_real_per_cm": ["11i"]}, {"point": "saddle 2", "what": "Between the two ends of its descents, H17 moves from O1 to Si11 and H37 moves from O15 to O1.", "unstable_mode_per_cm": "840i", "that_mode_mostly_changes": ["O1–H17", "Si11–H17"], "free_energy_at_25_C_kJ_per_mol": {"ωB97M-V": 54.6, "PBE0-D3(BJ)": 47.5, "r²SCAN-D4": 34.3, "LC-ωPBE-D3(BJ)": 68.5, "ωB97M-V in C-PCM": 64.3}, "energy_without_thermal_terms_by_ωB97M-V_kJ_per_mol": 19.3, "centre": "Si2", "centre's_charge": 1.61, "centre's_neighbours": [{"atoms": "Si2–Si11", "group": "SiH(Si)(Si), which leaves", "length_ang": 4.141, "bond_order": 0, "charge": -0.23}, {"atoms": "Si2–O1", "group": "OH", "length_ang": 1.613, "bond_order": 0.83, "charge": -0.94, "hydrogen_bonds_accepted": 1, "angle_from_the_leaving_atom": 40}, {"atoms": "Si2–F3", "group": "F", "length_ang": 1.633, "bond_order": 0.6, "charge": -0.59, "hydrogen_bonds_accepted": 0, "angle_from_the_leaving_atom": 101}, {"atoms": "Si2–Si4", "group": "SiH(Si)(Si)", "length_ang": 2.337, "bond_order": 0.89, "charge": -0.09, "angle_from_the_leaving_atom": 83}, {"atoms": "Si2–O16", "group": "OH", "length_ang": 1.658, "bond_order": 0.73, "charge": -0.88, "hydrogen_bonds_accepted": 1, "angle_from_the_leaving_atom": 143}], "other_changing_bonds": [{"atoms": "O1–H17", "length_ang": 1.213, "bond_order": 0.41}, {"atoms": "O1–H37", "length_ang": 1.501, "bond_order": 0.2}, {"atoms": "Si11–H17", "length_ang": 1.87, "bond_order": 0.5}, {"atoms": "O15–H37", "length_ang": 1.036, "bond_order": 0.63}], "other_imaginary_modes_counted_as_real_per_cm": ["68i"]}, {"point": "the products' complex", "molecules": "Si₁₀H₁₇O₂F + 3 H₂O", "free_energy_at_25_C_kJ_per_mol": {"ωB97M-V": -85.0, "PBE0-D3(BJ)": -63.8, "r²SCAN-D4": -78.0, "LC-ωPBE-D3(BJ)": -72.5, "ωB97M-V in C-PCM": -81.6}, "energy_without_thermal_terms_by_ωB97M-V_kJ_per_mol": -126.1, "centre": "Si2", "centre's_charge": 1.6, "centre's_neighbours": [{"atoms": "Si2–Si11", "group": "SiH₂(Si)(Si), which leaves", "length_ang": 6.918, "bond_order": 0, "charge": 0.21}, {"atoms": "Si2–O1", "group": "OH", "length_ang": 1.627, "bond_order": 0.8, "charge": -0.93, "hydrogen_bonds_accepted": 0}, {"atoms": "Si2–F3", "group": "F", "length_ang": 1.635, "bond_order": 0.59, "charge": -0.6, "hydrogen_bonds_accepted": 0}, {"atoms": "Si2–Si4", "group": "SiH(Si)(Si)", "length_ang": 2.337, "bond_order": 0.9, "charge": -0.05}, {"atoms": "Si2–O15", "group": "OH", "length_ang": 1.627, "bond_order": 0.8, "charge": -0.93, "hydrogen_bonds_accepted": 0}]}], "barrier": {"at_25_C_kJ_per_mol": {"ωB97M-V": 73.6, "PBE0-D3(BJ)": 72.9, "r²SCAN-D4": 68.3, "LC-ωPBE-D3(BJ)": 89.3, "ωB97M-V in C-PCM": 86.9}, "range_over_the_methods_kJ_per_mol": 21.0, "that_range_as_percent_of_ωB97M-V's_barrier": 29, "by_ωB97M-V_it_runs": "from the separate reactants to saddle 1", "its_parts_by_ωB97M-V_kJ_per_mol": {"energy_in_a_vacuum": 76.2, "the_continuum": -50.1, "zero_point_energy": 1.0, "thermal_enthalpy": -1.5, "minus_T_times_entropy": 48.0}}, "rates": [{"celsius": 25, "barrier_by_ωB97M-V_kJ_per_mol": 73.6, "log10_of_the_rate_per_second_in_pure_water": {"ωB97M-V": -0.1, "PBE0-D3(BJ)": 0.0, "r²SCAN-D4": 0.8, "LC-ωPBE-D3(BJ)": -2.8, "ωB97M-V in C-PCM": -2.4}}, {"celsius": 80, "barrier_by_ωB97M-V_kJ_per_mol": 83.2, "log10_of_the_rate_per_second_in_pure_water": {"ωB97M-V": 0.6, "PBE0-D3(BJ)": 0.7, "r²SCAN-D4": 1.3, "LC-ωPBE-D3(BJ)": -1.8, "ωB97M-V in C-PCM": -1.4}}, {"celsius": 160, "barrier_by_ωB97M-V_kJ_per_mol": 97.5, "log10_of_the_rate_per_second_in_pure_water": {"ωB97M-V": 1.2, "PBE0-D3(BJ)": 1.3, "r²SCAN-D4": 1.8, "LC-ωPBE-D3(BJ)": -0.7, "ωB97M-V in C-PCM": -0.4}}], "another_path": {"mechanism": "associative: the centre takes a new group, and the bond breaks afterwards", "points": ["the reactants' complex", {"point": "saddle 3", "what": "Between the two ends of its descents, Si2–O14 forms.", "unstable_mode_per_cm": "52i", "that_mode_mostly_changes": ["Si2–O14"], "free_energy_at_25_C_kJ_per_mol": {"ωB97M-V": 30.3, "PBE0-D3(BJ)": 40.0, "r²SCAN-D4": 36.8, "LC-ωPBE-D3(BJ)": 34.1, "ωB97M-V in C-PCM": 34.1}, "energy_without_thermal_terms_by_ωB97M-V_kJ_per_mol": -15.2, "centre": "Si2", "centre's_charge": 1.14, "centre's_neighbours": [{"atoms": "Si2–Si11", "group": "SiH(Si)(Si), which leaves", "length_ang": 2.348, "bond_order": 0.93, "charge": -0.0}, {"atoms": "Si2–O1", "group": "OH", "length_ang": 1.666, "bond_order": 0.76, "charge": -0.85, "hydrogen_bonds_accepted": 1, "angle_from_the_leaving_atom": 116}, {"atoms": "Si2–F3", "group": "F", "length_ang": 1.665, "bond_order": 0.56, "charge": -0.61, "hydrogen_bonds_accepted": 0, "angle_from_the_leaving_atom": 102}, {"atoms": "Si2–Si4", "group": "SiH(Si)(Si)", "length_ang": 2.353, "bond_order": 0.92, "charge": -0.02, "angle_from_the_leaving_atom": 114}, {"atoms": "Si2–O14", "group": "OH₂", "length_ang": 2.768, "bond_order": 0.09, "charge": -0.79, "hydrogen_bonds_accepted": 0, "angle_from_the_leaving_atom": 80}], "other_imaginary_modes_counted_as_real_per_cm": ["10i"]}, {"point": "intermediate 2", "what": "an adduct", "molecules": "Si₁₀H₁₇O₂F + 3 H₂O", "free_energy_at_25_C_kJ_per_mol": {"ωB97M-V": 28.8, "PBE0-D3(BJ)": 35.4, "r²SCAN-D4": 32.3, "LC-ωPBE-D3(BJ)": 29.7, "ωB97M-V in C-PCM": 32.9}, "energy_without_thermal_terms_by_ωB97M-V_kJ_per_mol": -24.4, "centre": "Si2", "centre's_charge": 1.15, "centre's_neighbours": [{"atoms": "Si2–Si11", "group": "SiH(Si)(Si), which leaves", "length_ang": 2.358, "bond_order": 0.9, "charge": -0.02}, {"atoms": "Si2–O1", "group": "OH", "length_ang": 1.695, "bond_order": 0.71, "charge": -0.86, "hydrogen_bonds_accepted": 1, "angle_from_the_leaving_atom": 123}, {"atoms": "Si2–F3", "group": "F", "length_ang": 1.732, "bond_order": 0.47, "charge": -0.65, "hydrogen_bonds_accepted": 0, "angle_from_the_leaving_atom": 93}, {"atoms": "Si2–Si4", "group": "SiH(Si)(Si)", "length_ang": 2.358, "bond_order": 0.9, "charge": -0.03, "angle_from_the_leaving_atom": 113}, {"atoms": "Si2–O13", "group": "OH₂", "length_ang": 2.012, "bond_order": 0.35, "charge": -0.72, "hydrogen_bonds_accepted": 0, "angle_from_the_leaving_atom": 88}]}, {"point": "saddle 4", "what": "Between the two ends of its descents, Si2–Si11 breaks and H32 moves from O13 to O16.", "unstable_mode_per_cm": "89i", "that_mode_mostly_changes": ["Si2–Si11", "O13–H32"], "free_energy_at_25_C_kJ_per_mol": {"ωB97M-V": 74.6, "PBE0-D3(BJ)": 72.8, "r²SCAN-D4": 66.0, "LC-ωPBE-D3(BJ)": 88.9, "ωB97M-V in C-PCM": 84.9}, "energy_without_thermal_terms_by_ωB97M-V_kJ_per_mol": 28.8, "centre": "Si2", "centre's_charge": 1.46, "centre's_neighbours": [{"atoms": "Si2–Si11", "group": "SiH(Si)(Si), which leaves", "length_ang": 2.976, "bond_order": 0.35, "charge": -0.33}, {"atoms": "Si2–O1", "group": "OH", "length_ang": 1.669, "bond_order": 0.72, "charge": -0.86, "hydrogen_bonds_accepted": 1, "angle_from_the_leaving_atom": 85}, {"atoms": "Si2–F3", "group": "F", "length_ang": 1.643, "bond_order": 0.58, "charge": -0.59, "hydrogen_bonds_accepted": 0, "angle_from_the_leaving_atom": 78}, {"atoms": "Si2–Si4", "group": "SiH(Si)(Si)", "length_ang": 2.336, "bond_order": 0.91, "charge": -0.04, "angle_from_the_leaving_atom": 87}, {"atoms": "Si2–O13", "group": "OH", "length_ang": 1.719, "bond_order": 0.61, "charge": -0.84, "hydrogen_bonds_accepted": 1, "angle_from_the_leaving_atom": 173}], "other_changing_bonds": [{"atoms": "O13–H32", "length_ang": 1.376, "bond_order": 0.28}, {"atoms": "O16–H32", "length_ang": 1.087, "bond_order": 0.55}]}, "intermediate 1", "saddle 2", "the products' complex"], "barrier_at_25_C_kJ_per_mol": {"ωB97M-V": 74.6, "PBE0-D3(BJ)": 72.8, "r²SCAN-D4": 66.0, "LC-ωPBE-D3(BJ)": 88.9, "ωB97M-V in C-PCM": 84.9}}, "net_reaction": {"about": "That bond's reaction with the neutral reagent, between separate molecules in the continuum with no explicit water, each at 1 mol/L but for water, which is pure. Against eight measured equilibria, ωB97M-V's net reactions are 28 kJ/mol (109%) too favourable for the four in which HF replaces a borate's OH, and 6 (47%) off on average for the rest.", "smiles": "O + O[Si]1(F)[SiH]2[SiH2][SiH]3[SiH2][SiH]([SiH2]2)[SiH2][SiH]1[SiH2]3 >> O[Si](O)(F)[SiH]1[SiH2][SiH]2[SiH2][SiH2][SiH2][SiH]([SiH2]2)[SiH2]1", "free_energy_at_25_C_kJ_per_mol": {"ωB97M-V": -79.3, "PBE0-D3(BJ)": -57.9, "r²SCAN-D4": -75.4, "LC-ωPBE-D3(BJ)": -62.8, "CCSD(T)": -70.1, "ωB97M-V in C-PCM": -79.3}, "energy_without_thermal_terms_by_ωB97M-V_kJ_per_mol": -103.6}, "other_saddles_or_held_points": {"about": "These are the structures' own B3LYP-D4 energies, with no thermal terms, above the reactants' complex. None is on the paths above.", "list": [{"between": ["intermediate 1", "an adduct"], "is_a_saddle": true, "energy_kJ_per_mol": 66.7, "changing_bonds_ang": ["Si–Si 3.00"]}, {"between": ["the reactants' complex", "an adduct"], "is_a_saddle": true, "energy_kJ_per_mol": 94.2, "changing_bonds_ang": ["Si–O 2.11", "O–H 1.59"]}]}, "starts_in_the_search": 9567, "series": ["A bond on an edge of a ten-atom cage cut from silicon and capped with H, as on a (100) face, in which what changes is the centre's groups", "Si(OH)F–Si on an edge of a ten-atom cage cut from silicon and capped with H, as on a (100) face with each etchant"], "run_times": ["search by a learned potential (OrbMol-v2) plus a model of solvation (39 atoms): 941 s on 32 vCPUs (Intel Xeon).", "convergence of saddles, with the descents to their ends, by B3LYP-D4 in C-PCM water, in PySCF, 6 runs (39 atoms): 1,000 to 5,239 s each on 32 vCPUs (AMD EPYC, Intel Xeon).", "relaxation of the lowest candidates by B3LYP-D4 in C-PCM water, in PySCF, 5 runs (39 atoms): 129 to 1,489 s each on 32 vCPUs (AMD EPYC, Intel Xeon).", "vibrations by B3LYP-D4 in C-PCM water, in PySCF, 18 runs (27 to 39 atoms): 934 to 2,386 s each on 32 vCPUs (AMD EPYC, Intel Xeon).", "search by a learned potential (OrbMol-v2) plus a model of solvation, 3 runs (12 to 30 atoms): 46 to 809 s each on 16 vCPUs (AMD EPYC, Intel Xeon).", "relaxation of the lowest candidates by B3LYP-D4 in C-PCM water, in PySCF, 2 runs (27 to 30 atoms): 264 to 910 s each on 16 vCPUs (AMD EPYC).", "relaxation of the lowest candidates by B3LYP-D4 in C-PCM water, in PySCF, 2 runs (3 to 12 atoms): 17 to 133 s each on 4 vCPUs (AMD EPYC).", "vibrations by B3LYP-D4 in C-PCM water, in PySCF, 2 runs (3 to 12 atoms): 7 to 235 s each on 4 vCPUs (AMD EPYC, Intel Xeon).", "search by a learned potential (OrbMol-v2) plus a model of solvation (3 atoms): 10 s on 4 vCPUs (AMD EPYC).", "def2-TZVPD single points in PySCF, in four functionals in SMD water, and in ωB97M-V also in C-PCM and a vacuum, 8 runs (39 atoms): 804 to 1,122 s each on 16 vCPUs (AMD EPYC).", "def2-TZVPD single points in PySCF, in four functionals in SMD water, and in ωB97M-V also in C-PCM and a vacuum, 2 runs (27 to 30 atoms): 542 to 991 s each on 8 vCPUs (AMD EPYC).", "def2-TZVPD single points in PySCF, in four functionals in SMD water, and in ωB97M-V also in C-PCM and a vacuum, 2 runs (3 to 12 atoms): 18 to 81 s each on 4 vCPUs (AMD EPYC)."]}